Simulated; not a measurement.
{"formula": "PuCu2Si2", "space_group": "I4/mmm", "property": "surface energy and work function", "of": {"face": "(1 0 1)", "terminations": ["Cu, with Si at 0.48 Å beneath it as cut", "Pu, with Cu at 0.94 Å beneath it as cut"]}, "method": {"name": "r²SCAN on a slab", "program": "dft", "known_error": "In our r²SCAN tests on four faces of Fe and Ni, work functions were 0.25 to 1.0 eV too low, and Fe's mean surface energy matched measurement; other magnets' are untested."}, "notes": ["The slab was started in the crystal's magnetic order, and no other was tried at the face.", "Its f electrons can settle in other orbitals than the crystal's, which isn't checked directly. In our tests that moved a metal's surface energy by about 0.1 J/m², and made an oxide's far too high.", "The surface stress is rough: in our test on one face of a metal, it went from 0.8 to 1.9 N/m with the mesh and the thickness.", "The moments are sizes, for each element's outermost atoms, however deep those lie. Each is within a sphere whose radius is about 0.4 of its atom's shortest bond, so a change in that bond at the face changes the value by that alone.", "The cut breaks 18.8 Pu–Cu (3.17 to 3.18 Å), 18.8 Pu–Si (3.07 Å), 9.4 Cu–Cu (2.84 Å) and 9.4 Cu–Si (2.38 Å) bonds per nm², for the two new faces together.", "The slab's two sides differ, so its energy and stress are their means, and any pair of numbers is in the order of the terminations.", "The slab is bare and stoichiometric. A learned potential (PET-OMat) chose its cut and starting positions, from which r²SCAN relaxed it, with its middle held. A reconstruction may have been missed, and no other thickness was tried.", "The values leave out spin–orbit coupling.", "The remaining notes are on the crystal's structure and ground state.", "A partly filled 5f shell has several states in r²SCAN, and a calculation can end in one that is up to 0.1 eV per atom above the lowest, with another gap and another ranking of the magnetic orders. In our tests, r²SCAN's volumes for metals with moments on plutonium ran from 6% too small to 10% too large.", "The ground state's moments on plutonium are the spins alone, without the orbital moments that spin–orbit coupling brings. The real moments on plutonium, and their order, may be quite different, and in many such metals they vanish.", "DFT can miss strong correlation in the 5f bands of plutonium, so the real states at the Fermi level may be quite different.", "r²SCAN can give a metal moments that are too large, or that the real one lacks, and can choose the wrong order."], "caution": "Some of these results are doubtful; see the notes after them.", "values": {"mean_surface_energy_J_per_m2": 1.73, "work_function_eV": [4.71, 2.08], "mean_tensile_surface_stress_averaged_over_directions_N_per_m": 0.5, "outer_atoms_move_out_from_slab_middle_A": [{"Cu": -0.31}, {"Pu": -0.15}], "moment_within_spheres_of_topmost_atoms_μB": [{"Pu": 4.75}, {"Pu": 5.11}], "their_moment_within_spheres_in_the_crystal_μB": [{"Pu": 4.84}, {"Pu": 4.84}]}, "structure": {"cell": {"a": 4.011, "c": 9.839}, "sites": [["Pu", "2a", 0, 0, 0], ["Cu", "4d", 0, 0.5, 0.25], ["Si", "4e", 0, 0, 0.3804]], "relaxed_in": "r²SCAN", "starting_structure": "a calculated one from the Materials Project", "slab": {"atoms": 40, "thickness_A": 14.9, "surface_cell": {"a": 5.68, "b": 8.02, "gamma": 110.7}}}, "ground_state": {"method": "r²SCAN", "program": "dft", "energy_above_hull_meV_per_atom": 0, "magnetic_order": "antiferromagnetic"}, "notes_on_the_results": {"notes": ["Another cut of this face, which the learned potential puts about as low or lower, wasn't calculated to the end or failed a check.", "The remaining notes are on the crystal's structure and ground state.", "Spin–orbit coupling takes the ground state's density of states at the Fermi level from 0.34 to 0.51 per eV per atom. So large a change may come from a sharp peak, and is then unreliable."]}, "run_times": {"this_property": ["The learned potential PET-OMat, first guess at the structure, which DFT may not use (20 atoms): 7 s on 4 vCPUs (AMD EPYC).", "The learned potential PET-OMat, screening and relaxations of candidate slabs, 4 runs: from 57 s (at most 96 atoms, 1 face) to 3.1 min (at most 96 atoms, 7 faces) on 16 vCPUs (AMD EPYC), summing to 7.0 min.", "r²SCAN relaxation in a fixed cell, 2 runs (60 atoms, 25 k-points, spin-polarised, cell with vacuum, 5 steps): 51 to 55 min each on 16 vCPUs (Intel Xeon).", "r²SCAN relaxation in a fixed cell, 2 runs (spin-polarised, cell with vacuum): 2.1 h (60 atoms, 25 k-points, 4 steps) and 3.0 h (40 atoms, 35 k-points, 5 steps) on 32 vCPUs.", "r²SCAN single point, with its SCF unconverged, 6 runs (60 atoms, 49 k-points, spin-polarised, cell with vacuum): 30 min to 3.1 h each on 32 vCPUs, summing to 6.8 h.", "r²SCAN single point, with its SCF unconverged (40 atoms, 70 k-points, spin-polarised, cell with vacuum): 90 min on 16 vCPUs (Intel Xeon).", "r²SCAN single point, out of memory, 3 runs (60 atoms, 49 k-points, spin-polarised, cell with vacuum): 3 s each on 32 vCPUs (Intel Xeon), summing to 9 s.", "r²SCAN relaxation in a fixed cell, with its SCF unconverged, 2 runs (spin-polarised, cell with vacuum): 24 min (40 atoms, 35 k-points) and 59 min (60 atoms, 25 k-points) on 16 vCPUs (Intel Xeon).", "r²SCAN relaxation in a fixed cell, with its SCF unconverged, 2 runs (80 atoms, 20 k-points, spin-polarised, cell with vacuum): 73 to 94 min each on 32 vCPUs (Intel Xeon).", "r²SCAN single point (40 atoms, 70 k-points, spin-polarised, cell with vacuum): 93 min on 32 vCPUs (AMD EPYC).", "r²SCAN single point (20 atoms, 630 k-points, spin-polarised): 6.6 min on 16 vCPUs (AMD EPYC).", "r²SCAN relaxation in a fixed cell, out of memory (80 atoms, 20 k-points, spin-polarised, cell with vacuum): 5 s on 32 vCPUs (Intel Xeon).", "Together these used 596 vCPU-hours.", "These runs were for 5 cuts of its faces together."]}}